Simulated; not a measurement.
{"formula": "Y4TiRh5", "space_group": "P4/mmm", "property": "optical response and colour of a metal", "method": {"name": "r²SCAN", "program": "dft", "known_error": "In our tests on 21 metals, its reflectance near 633 nm missed the measured one by 4 percentage points in the median, but by 19 to 28 in copper, TiN and AuAl₂, and in an earlier test by 38 in VN."}, "notes": ["The spectrum is that of independent particles, without local fields or spin–orbit coupling. The free electrons' damping isn't calculated, but taken as 0.1 eV. The transitions between bands are smeared by 0.1 eV, and their lifetimes, which would smooth peaks and dips, are left out.", "A reflectance is a flat surface's at normal incidence, and the colour is that of its mirror reflection in daylight. They and ε are means over polarisations. The film is free-standing and has that mean ε, and the sunlight is AM1.5G. The sphere is far smaller than the wavelength, and a value for a range is a mean over photon energy. The dip is the lowest clear local minimum from 390 to 750 nm, and its place is only rough.", "The lowest plasmon is taken as the first energy at which ε₁ rises through zero with an ε₂ under 2, or under 5 if that zero is sharp. The strongest peak of energy loss can lie far higher. Over 8 eV ε₁ often grazes zero, so the plasmon can be many eV wide, and another zero could have counted. Its energy hasn't been tested against measurement."], "structure": {"cell": {"a": 3.29, "c": 17.423}, "sites": [["Y", "2g", 0, 0, 0.1925], ["Y", "2g", 0, 0, 0.3974], ["Ti", "1a", 0, 0, 0], ["Rh", "1d", 0.5, 0.5, 0.5], ["Rh", "2h", 0.5, 0.5, 0.0809], ["Rh", "2h", 0.5, 0.5, 0.2932]], "relaxed_in": "r²SCAN", "starting_structure": "a guess, made by putting other elements into a known structure and scaling its cell"}, "values": {"unscreened_plasma_energy_of_free_electrons_eV": 3.89, "least_unscreened_plasma_energy_over_polarisations_eV": 3.81, "polarisation_of_plasmon_and_onset": "none, as they are those of the mean ε", "lowest_plasmon_eV": 11.03, "interband_onset_eV": null, "reflectance_percent": {"450 nm": 39, "550 nm": 41, "633 nm": 48, "650 nm": 51}, "permittivity_at_633_nm": {"ε1": -2.2, "ε2": 11}, "dip_in_reflectance": {"wavelength_nm": 450, "reflectance_percent": 39}, "interband_ε2": {"0.5 eV": 106, "0.75 eV": 61, "1 eV": 33, "1.25 eV": 21, "1.5 eV": 16, "2 eV": 10, "3 eV": 13, "5 eV": 9.3}, "plasmonic_quality_−ε1/ε2_at_633_nm": 0.2, "colour_CIELAB": {"L*": 71, "a*": 4, "b*": 3, "C*": 5}, "sunlight_absorbed_by_an_opaque_piece_percent": 41, "daylight_through_a_10_nm_film_percent": 38, "width_of_hyperbolic_range_eV": 0.0, "absorption_of_a_small_sphere_in_water_um2_per_um3": {"400 to 700 nm": 18, "700 to 1350 nm": 6.4}, "mean_interband_ε2_from_800_to_2500_nm": 43}, "ground_state": {"method": "r²SCAN", "program": "dft", "energy_above_hull_meV_per_atom": 44, "magnetic_order": "none"}, "notes_on_the_results": {"notes": ["The free electrons' plasma energy is 3.89 eV (3.8 across c and 4.1 along c). The mean ε₁ first rises through zero at 2.09 eV, but with an ε₂ of 11 that is too damped to count as a plasmon. The lowest zero that is sharp, or has little loss, is the plasmon at 11.03 eV.", "Up to 8 eV, the mean ε₂ of the transitions between bands has a local peak of 15 at 3.4 eV. It is already over 1 at 0.3 eV, the lowest energy that is looked at, so no onset is given. A clear window, in which it stays under 1 just above the plasmon, is looked for only where the plasmon lies under 5 eV.", "At 633 nm, depending on the polarisation, it reflects 48% across c and 50% along c, a contrast of 2 points.", "The absorption of a small sphere of it in water has no strong, clear peak between 0.5 and 5 eV, but rises to 58 μm² per μm³ by 5 eV. The sphere's plasmon needs ε₁ near −3.5 and a small ε₂.", "From 3.81 eV to 4.14 eV, ε₁ is negative for one polarisation and positive for another, and that is the widest of several such stretches. But to count as hyperbolic it has to be larger in size than ε₂ in both, and no such range is 0.05 eV wide. Within that stretch it comes nearest at 3.89 eV, where ε is −0.84 + 15i across c and 0.71 + 13i along c."]}, "run_times": {"this_property": ["r²SCAN single point with independent-particle optics (10 atoms, 507 k-points, 177 bands, k·p interpolation between the k-points): 2.5 min on 4 vCPUs (AMD EPYC)."]}}